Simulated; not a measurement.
{"formula": "RbOsO3", "space_group": "P6_3/mmc", "property": "magnetic ground state among collinear orders", "method": {"name": "r²SCAN", "program": "dft", "known_error": "On insulators without a U in our tests, it told rightly whether a magnet has a net moment or is an antiferromagnet in 124 of 135, missed measured ordered moments by 0.4 μB on average, and gave an order to 9 of 22 that really have none. Its competing phases and elements may have used any of our builds. Put on one zero, their energies agreed within 0.13 meV per atom in nine of ten, but about one magnetic run in fifty ended in another state."}, "notes": ["The moments are spins alone, and a site's is that within a sphere whose radius is about 0.4 of its atom's shortest bond. That holds only a third to three quarters of a 4d or 5d ion's spin.", "The values with spin–orbit coupling rest on a further run, with no atom moved and the spins started along c. All the others leave it out.", "With spin–orbit coupling a gap in r²SCAN is usually too narrow, so it needn't be nearer the real one than the gap without.", "The magnetic orders were compared without spin–orbit coupling, which is strong on Os, and can change which is lowest."], "caution": "Some of these results are doubtful; see the notes after them.", "structure": {"cell": {"a": 6.118, "c": 5.154}, "sites": [["Rb", "2c", "1/3", "2/3", 0.25], ["Os", "2a", 0, 0, 0], ["O", "6h", 0.8596, 0.7192, 0.25]], "relaxed_in": "r²SCAN", "starting_structure": "a calculated one from the Alexandria database"}, "values": {"magnetic_order": "antiferromagnetic", "kind_of_order_is_decided_in_this_method": true, "net_moment_μB_per_formula_unit": 0.0, "site_moments_μB": {"Os": [0.93, -0.93]}, "with_spin_orbit": {"sizes_of_spin_moments_μB": {"Os": 0.91}}, "without_it_on_the_same_k_points": {"sizes_of_spin_moments_μB": {"Os": 0.93}}, "list_of_orders": [{"order": "the ground state's order (spins opposed in all of the Os–Os pairs at 2.57 Å and 2/3 at 6.09 Å)", "energy_meV_per_magnetic_atom": -196}, {"order": "spins opposed in all of the Os–Os pairs at 2.57 Å and none at 6.09 Å", "energy_meV_per_magnetic_atom": -194}, {"order": "spins opposed in none of the Os–Os pairs at 2.57 Å and 2/3 at 6.09 Å (0.2 μB on Os)", "energy_meV_per_magnetic_atom": -17.2}, {"order": "parallel spins (0.2 μB on Os)", "energy_meV_per_magnetic_atom": -12.7}, {"order": "no moments", "energy_meV_per_magnetic_atom": 0}]}, "ground_state": {"method": "r²SCAN", "program": "dft", "energy_above_hull_meV_per_atom": 28}, "notes_on_the_results": {"notes": ["By their coarse meshes of k-points, the list's energies can be several meV off.", "Spins are opposed in all of the Os–Os pairs at 2.58 Å. The spins form alternating (102) layers, 2.3 Å apart.", "This is the lowest state found from ten collinear starts. The list's distances and energies, per Os, are from rougher runs with fewer k-points, on the structure relaxed from parallel spins. With the two compared states relaxed and with the full k-points, this state lies 180 meV per Os below the state without moments. In the list, the states at −12.7 and 0 are metals.", "Without a U, the gap in r²SCAN of a compound with moments on an open d shell can be several times too narrow."]}}